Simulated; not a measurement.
{"series": "Guests put into the same voids of amorphous W₂C, in which only the guest changes", "guest": "Pd", "host": "amorphous W₂C", "what": "One extra Pd atom, put in turn into each cell's roomiest void and the roomiest that lies 4.5 Å or more from that, and the lowest way that was found out of the place in which it comes to rest. That can be the site of a host atom, which it has pushed away. These are single hops, often uphill or with neighbours moving too, and not a path across the film.", "method": "Plane-wave PAW DFT in our DFT code, in neutral cells at the host's own lattice, with a Gaussian smearing of 0.1 eV and no vibrational terms. r²SCAN relaxed the atoms to about 0.025 eV/Å, and ran climbing-image elastic bands to 0.06, at the one k-point (¼, ¼, ¼) and without the program's default test that a top has only one unstable direction. Its energies are single points with a search for lower electronic states, on a shifted 2×2×2 mesh, with a smooth cutoff centred on 510 eV, and are extrapolated to no smearing. PBEsol and RPBE have the same structures, scaled to the host's volume in that functional, with no relaxation or search of their own, so a very low barrier can come out negative. They start from r²SCAN's state, or for a foreign guest from V to Ni afresh, with a moment on it.", "search": "The learned potential PET-MAD-S 1.6 let the guest fall, up to six times, to any lower state that it found within 2 Å or behind a barrier under 0.3 eV. It then pulled it in up to 16 directions until it rested in a well 2 Å or more away, and relaxed up to six of those paths. r²SCAN ran up to four of the lowest. From r²SCAN's start, another learned potential then made bands to up to 32 points around the guest, and r²SCAN ran up to three of the lowest. Where r²SCAN met a lower start, both searches proposed again from there, for up to six rounds in all. r²SCAN's lowest band from the last start that moves the guest 1.8 Å or more is given, with any that ends in a well preferred.", "definitions": "The solution energy is the cell's with the guest, less the host's and that of an atom of the guest's element. Where the host relaxed to a lower state once the guest was taken out, that state is the reference (host_settled_by_eV). The barrier is the path's top over its start, and the top over the element is the sum of those two. Any settling of the glass along the path counts in its top and end. Where the guest's resting place includes the chief moves of a still lower state, which the same cell reached once a guest was taken out in another run, that one is the reference (host_settled_in_another_run_by_eV). An element's reference is its crystal, relaxed in each functional: face-centred cubic Pd (μB an atom: 0.4 in r²SCAN, 0.2 in PBEsol, 0.4 in RPBE, though the real metal is no magnet). A rate is (kT/h) exp(−barrier/kT), with that prefactor assumed, for a guest that is already at the start. It ignores the hop back, and so is no rate of diffusion. Neighbours lie within 0.45 Å of the sum of the two covalent radii. Charges and volumes are Bader's, and are null where the program warned of unstable basins at or beside the guest, and for Be, whose charges proved erratic. Moments are Hirshfeld's, and in a host that is otherwise no magnet a small one on the cell alone may be an artefact. atoms_near lists those within 3.6 Å of the guest, by their x, y and z from it in Å. band is at the one k-point, and gives each image's distance of the guest from its start in Å, and its energy in eV. Of the other bands, an unfinished one was usually stopped as too high, so its top is no saddle, and one to no well ends under 0.05 eV below its top. band's_warnings are the program's own codes. estimated_change_at_a_relaxed_volume_eV comes from the pressures and the bulk modulus, and isn't included in any value.", "lab_check": "This missed its check. It rests on three loose measurements of Cu's activation energy, with a mark of 25% on average. The last probably includes the energy of solution, and our mean top over the element is 58% under it. We found no value that we could use for amorphous Ta–N, Ta–Si–N, Ti–Si–N, W–N or a carbide. In 32 scored cases in metallic glasses the same barrier was on average 53% off, and too low in all. So these single hops' barriers and rates shouldn't be taken for those of long-range diffusion. No solution energy was checked.", "known_errors": "Sites differ, so in nitrides and carbides a case's mean solution energy has a standard error of about 0.24 eV (34% of its typical size), and its mean barrier one of 0.23 eV (18%). In other hosts those are 0.16 eV (26%) and 0.18 eV (16%). A missed path leaves a barrier too high, and a missed site leaves a solution energy too high and usually its barrier too low. A settling of the glass that no run exposed counts as binding, and leaves a solution energy too low. The later rounds of the search lowered the first round's top by over 0.1 eV in 161 of 791 voids. In 5% of hops the motion across the top is chiefly the host's, so the barrier of the guest's own step may differ. In 15 cases, a search twice as hard from another seed moved 90 solution energies by a mean of 0.24 eV (31% of their mean size): 22 down and 14 up by over 0.1 eV, and at worst by 2.0. It moved 88 barriers by a mean of 0.29 eV (22% of their mean size): 22 down and 24 up by over 0.1 eV, and at worst by 2.5. It moved those 15 cases' mean barriers by a mean of 0.16 eV (12% of their mean size). Going from the one k-point to the mesh moved 1309 barriers of voids and vacancies by a mean of 0.05 eV (5% of their mean size), and a 3×3×3 mesh then moved 16 voids' barriers by a mean of 0.02 eV (1% of their mean size). VASP's r²SCAN, on the same structures, differed from 23 barriers by a mean of 0.005 eV (0.5% of their mean size). The test of a top's order left 13 voids' barriers unchanged, 12 of them in metallic glasses. Three more, in trial cells of nitrides, gave no comparison, as the repeat found a lower start. No larger cell was tried.", "the_host": {"cells": "3 periodic cells with no surface, chosen from four or five for a low energy and no strong Bragg peak, though so small a cell can be partly ordered or demixed. Learned potentials quenched them from the melt (NEP89, under 1 GPa, at about 200 and 800 K/ps). The learned PET-MAD-S 1.6 annealed each briefly and kept whichever of 510 or more local disturbances, swaps of unlike atoms among them, lowered it, and r²SCAN relaxed it to about zero stress. Such a glass can still settle further, and a deposited film can be more porous, less pure or crystalline.", "atoms_in_a_cell": {"C": 36, "W": 72}, "in_r²SCAN_without_spin": {"density_g_cm3": 16.52, "one_cell's_rough_bulk_modulus_GPa": 310, "states_at_the_Fermi_level_per_eV_and_atom": 0.44, "mean_Bader_charges_e": {"C": -1.6, "W": 0.8}}}, "over_the_voids": {"solution_energy_eV": {"count": 6, "mean": {"r²SCAN": 0.88, "PBEsol": 0.67, "RPBE": 0.85}, "r²SCAN's_range": [0.08, 1.64], "r²SCAN's_standard_error": 0.26, "methods'_agreement_beyond_0.05_eV": {"on_each_member's_sign": {"agree": 5, "disagree": 1}, "on_each_pair's_order": {"agree": 13, "disagree": 0, "too_close_to_tell": 2}}}, "barrier_eV": {"count": 6, "mean": {"r²SCAN": 2.03, "PBEsol": 2.01, "RPBE": 1.92}, "r²SCAN's_range": [3.12], "r²SCAN's_standard_error": 0.38, "methods'_agreement_beyond_0.05_eV": {"on_each_member's_sign": {"agree": 6, "disagree": 0}, "on_each_pair's_order": {"agree": 14, "disagree": 0, "too_close_to_tell": 1}}}, "top_over_the_element_eV": {"count": 6, "mean": {"r²SCAN": 2.91, "PBEsol": 2.68, "RPBE": 2.77}, "r²SCAN's_range": [1.99, 3.62], "r²SCAN's_standard_error": 0.24, "methods'_agreement_beyond_0.05_eV": {"on_each_member's_sign": {"agree": 6, "disagree": 0}, "on_each_pair's_order": {"agree": 15, "disagree": 0}}}}, "voids": [{"cell": 1, "doubts": ["Some of these results are doubtful; see the notes after them."], "solution_energy_eV": {"r²SCAN": 1.64, "PBEsol": 1.29, "RPBE": 1.57}, "barrier_eV": {"r²SCAN": 1.18, "PBEsol": 1.21, "RPBE": 1.12}, "top_over_the_element_eV": {"r²SCAN": 2.82, "PBEsol": 2.5, "RPBE": 2.68}, "end_over_start_eV": {"r²SCAN": 0.87, "PBEsol": 1.06, "RPBE": 0.87}, "log10_of_the_hop's_rate_per_s": {"100 °C": {"r²SCAN": -3.1, "PBEsol": -3.4, "RPBE": -2.2, "spread": 1.2}, "400 °C": {"r²SCAN": 4.3, "PBEsol": 4.1, "RPBE": 4.8, "spread": 0.7}}, "host_settled_by_eV": {"r²SCAN": 0.71}, "in_r²SCAN": {"start's_distance_from_the_void_Å": 0.2, "at_the_start": {"neighbours": {"C": {"count": 3, "shortest_Å": 2.27, "mean_Å": 2.41}, "W": {"count": 10, "shortest_Å": 2.51, "mean_Å": 2.79}}, "charge_e": -0.5, "volume_Å³": 14.1, "moment_μB": 0.0, "atoms_near": "C 1.93 -1.20 -0.13; C -2.16 0.08 -1.06; W -0.53 0.06 -2.45; C 1.21 2.25 0.10; W 2.37 0.65 0.74; W -1.65 1.98 -0.16; W 0.91 -1.78 1.64; W -1.59 -0.40 2.15; W -2.06 -1.75 -0.10; W 0.36 1.98 1.98; C 1.52 0.13 2.57; W 0.88 -2.69 -1.17; W 1.30 2.00 -1.95; C -1.72 1.70 2.01; W 2.58 -0.62 -2.01; C -1.03 -2.56 1.90"}, "host_atoms_displaced_over_1_Å_at_the_start": {"C": 1}, "rise_in_the_cell's_pressure_on_insertion_GPa": 2.34, "estimated_change_at_a_relaxed_volume_eV": {"solution_energy": -0.09, "barrier": 0.01}, "at_the_top": {"neighbours": {"C": {"count": 2, "shortest_Å": 2.02, "mean_Å": 2.08}, "W": {"count": 9, "shortest_Å": 2.67, "mean_Å": 2.93}}, "charge_e": -0.15, "volume_Å³": 15.2, "moment_μB": 0.0, "atoms_near": "C -1.10 1.50 -0.81; C 0.35 -2.02 -0.60; C 0.16 -0.91 2.45; W -0.66 1.14 2.32; W 0.73 1.64 -2.05; W 2.35 -1.34 -0.62; W 2.01 -0.06 2.01; C -2.39 -1.31 1.06; W -0.08 -1.27 -2.64; C 2.98 0.41 0.23; W -3.00 -0.22 -0.52; W -0.01 3.05 0.21; W -1.64 -2.61 -0.42; W 0.83 -2.74 1.36"}, "moving_most_across_the_top": "W, 3.1 Å from the guest", "at_the_end": {"neighbours": {"C": {"count": 2, "shortest_Å": 2.03, "mean_Å": 2.08}, "W": {"count": 8, "shortest_Å": 2.66, "mean_Å": 2.94}}, "charge_e": -0.08, "volume_Å³": 15.5, "moment_μB": 0.0}, "jump_Å": 1.97, "neighbours_left_behind": 7, "other_atoms_that_moved_over_1_Å": ["W 2.8"], "band": [[0.0, 0.0], [0.1, 0.23], [0.0, 0.01], [0.1, 0.12], [0.4, 0.4], [0.7, 0.43], [1.4, 0.63], [1.8, 0.9], [2.1], [2.0, 1.11], [2.0, 1.09]], "band's_warnings": ["neb_end_point"], "other_bands'_tops_eV": ["2.40", "2.40", "2.44", "1.76 (unfinished)", "2.65 (unfinished)"], "moved_with_spin": false, "rise_in_the_cell's_pressure_from_start_to_top_GPa": -0.11}, "notes_on_the_results": {"doubts": ["The host settled by 0.7 eV around this guest, so its cell is no longer quite the one that other guests met."]}}, {"cell": 1, "took_the_site_of_a_host_atom": "W", "solution_energy_eV": {"r²SCAN": 1.61, "PBEsol": 1.34, "RPBE": 1.53}, "end_over_start_eV": {"PBEsol": 0.87}, "log10_of_the_hop's_rate_per_s": {"100 °C": {"r²SCAN": 0.6, "PBEsol": -0.1, "RPBE": 0.6, "spread": 0.7}, "400 °C": {"r²SCAN": 6.4, "PBEsol": 5.9, "RPBE": 6.3, "spread": 0.5}}, "host_settled_in_another_run_by_eV": {"r²SCAN": 0.7}, "in_r²SCAN": {"start's_distance_from_the_void_Å": 1.7, "at_the_start": {"neighbours": {"C": {"count": 1, "shortest_Å": 2.06, "mean_Å": 2.06}, "W": {"count": 10, "shortest_Å": 2.65, "mean_Å": 2.95}}, "charge_e": -0.49, "volume_Å³": 16.8, "moment_μB": 0.0, "atoms_near": "C -0.56 1.30 1.50; W -1.65 -1.92 -0.76; W 1.28 2.26 0.97; W 2.18 1.06 -1.35; W 1.17 -1.90 -1.70; W -1.71 0.49 -2.17; W -1.84 -0.20 2.21; C 1.84 -1.24 1.90; W 0.94 0.41 2.79; C -0.68 -1.29 -2.68; W 0.06 -2.40 2.04; W 0.05 2.50 -1.95; W -1.39 3.13 0.46; C 3.19 1.52 0.50"}, "host_atoms_displaced_over_1_Å_at_the_start": {"W": 1}, "rise_in_the_cell's_pressure_on_insertion_GPa": 2.83, "estimated_change_at_a_relaxed_volume_eV": {"solution_energy": -0.13, "barrier": -0.03}, "at_the_top": {"neighbours": {"C": {"count": 2, "shortest_Å": 2.1, "mean_Å": 2.29}, "W": {"count": 8, "shortest_Å": 2.58, "mean_Å": 2.74}}, "charge_e": -0.4, "volume_Å³": 15.0, "moment_μB": 0.0, "atoms_near": "C 1.78 0.38 1.05; C -1.86 -1.61 -0.38; W 2.32 -1.07 -0.35; W -0.58 2.13 -1.47; W -2.00 1.29 1.18; W -2.05 -0.09 -1.71; W -0.86 -2.23 1.29; W 0.98 -0.23 -2.56; W 0.74 1.98 1.91; C 1.01 -2.71 0.46; C -1.85 -0.50 2.27; C -0.68 2.86 0.46; W -0.13 -2.71 -1.31; C -0.87 0.46 -3.38"}, "moving_most_across_the_top": "W, 2.7 Å from the guest", "at_the_end": {"neighbours": {"C": {"count": 2, "shortest_Å": 2.11, "mean_Å": 2.23}, "W": {"count": 8, "shortest_Å": 2.6, "mean_Å": 2.76}}, "charge_e": -0.31, "volume_Å³": 15.0, "moment_μB": 0.0}, "jump_Å": 1.97, "neighbours_left_behind": 5, "other_atoms_that_moved_over_1_Å": ["W 2.2", "W 1.9"], "band": [[0.0, 0.0], [0.4, -0.01], [0.7, -0.04], [0.8, 0.15], [1.3, 0.06], [1.4, 0.23], [1.2, 0.61], [1.5, 0.87], [1.8, 0.66], [1.9, 1.0], [2.0, 0.89]], "band's_warnings": ["neb_end_point"], "other_bands'_tops_eV": ["3.23", "3.23", "3.24"], "proposed_paths_that_gave_no_band": 1, "moved_with_spin": false, "rise_in_the_cell's_pressure_from_start_to_top_GPa": 0.35}}, {"cell": 2, "solution_energy_eV": {"r²SCAN": 0.66, "PBEsol": 0.59, "RPBE": 0.76}, "barrier_eV": {"r²SCAN": 2.95, "PBEsol": 2.87, "RPBE": 2.77}, "top_over_the_element_eV": {"r²SCAN": 3.62, "PBEsol": 3.46, "RPBE": 3.53}, "end_over_start_eV": {"r²SCAN": 2.69, "PBEsol": 2.87, "RPBE": 2.64}, "log10_of_the_hop's_rate_per_s": {"100 °C": {"r²SCAN": -27.0, "PBEsol": -25.9, "RPBE": -24.5, "spread": 2.5}, "400 °C": {"r²SCAN": -9.0, "PBEsol": -8.3, "RPBE": -7.6, "spread": 1.4}}, "in_r²SCAN": {"start's_distance_from_the_void_Å": 1.6, "at_the_start": {"neighbours": {"C": {"count": 2, "shortest_Å": 2.1, "mean_Å": 2.11}, "W": {"count": 9, "shortest_Å": 2.52, "mean_Å": 2.83}}, "charge_e": -0.19, "volume_Å³": 14.4, "moment_μB": 0.0}, "host_atoms_displaced_over_1_Å_at_the_start": {"C": 4, "W": 1}, "rise_in_the_cell's_pressure_on_insertion_GPa": 2.95, "estimated_change_at_a_relaxed_volume_eV": {"solution_energy": -0.12, "barrier": -0.11}, "at_the_top": {"neighbours": {"C": {"count": 2, "shortest_Å": 2.19, "mean_Å": 2.32}, "W": {"count": 8, "shortest_Å": 2.49, "mean_Å": 2.78}}, "charge_e": -0.54, "volume_Å³": 16.0, "moment_μB": 0.0, "atoms_near": "C -0.62 2.09 0.26; C 1.32 -0.92 -1.85; W -0.84 -0.64 -2.25; W -0.95 -2.28 0.71; W 1.52 2.01 0.48; W 1.29 -0.64 2.22; W -1.09 1.47 2.10; W -2.43 1.56 -0.63; W 2.96 -0.05 -0.87; W 0.10 2.71 -1.56; C 0.87 -2.62 1.60; C -1.64 -2.45 -1.25; C 2.24 1.93 -1.50; C -2.67 0.36 -2.39"}, "moving_most_across_the_top": "the guest", "at_the_end": {"neighbours": {"W": {"count": 10, "shortest_Å": 2.34, "mean_Å": 2.76}}, "charge_e": -0.95, "volume_Å³": 16.0, "moment_μB": 0.0}, "jump_Å": 3.14, "neighbours_left_behind": 7, "other_atoms_that_moved_over_1_Å": ["C 1.0"], "band": [[0.0, 0.0], [0.4, 0.69], [0.6, 0.78], [0.7, 1.5], [1.8, 2.53], [2.2, 2.9], [2.4, 3.01], [2.9, 2.69], [3.0, 2.41], [3.0, 2.95], [3.1, 2.53]], "band's_warnings": ["neb_end_point"], "other_bands'_tops_eV": ["3.02", "3.34", "3.60 (unfinished)", "4.37 (unfinished)"], "moved_with_spin": false, "rise_in_the_cell's_pressure_from_start_to_top_GPa": 1.12}}, {"cell": 2, "solution_energy_eV": {"r²SCAN": 0.08, "PBEsol": -0.12, "RPBE": 0.1}, "barrier_eV": {"r²SCAN": 3.12, "PBEsol": 2.89, "RPBE": 2.83}, "top_over_the_element_eV": {"r²SCAN": 3.2, "PBEsol": 2.77, "RPBE": 2.93}, "end_over_start_eV": {"r²SCAN": 2.07, "PBEsol": 2.03, "RPBE": 1.89}, "log10_of_the_hop's_rate_per_s": {"100 °C": {"r²SCAN": -29.3, "PBEsol": -26.2, "RPBE": -25.4, "spread": 3.9}, "400 °C": {"r²SCAN": -10.2, "PBEsol": -8.5, "RPBE": -8.1, "spread": 2.1}}, "in_r²SCAN": {"start's_distance_from_the_void_Å": 1.1, "at_the_start": {"neighbours": {"C": {"count": 2, "shortest_Å": 2.25, "mean_Å": 2.34}, "W": {"count": 10, "shortest_Å": 2.59, "mean_Å": 2.85}}, "charge_e": -0.54, "volume_Å³": 15.4, "moment_μB": 0.0, "atoms_near": "C 2.08 -0.40 0.77; C -1.68 1.18 1.29; W -2.43 0.62 -0.65; W 1.09 1.13 2.11; W 1.77 -1.35 -1.47; W -1.02 -0.81 -2.45; W -1.86 -0.92 1.86; W 2.45 1.31 -0.44; W 1.15 -2.03 1.60; W -0.56 -2.86 -0.74; W 0.06 1.93 -2.35; C -2.42 -1.55 -1.00; C 0.76 -0.03 -2.98; C 1.40 2.70 0.66; C -0.84 -2.85 1.44; W -1.15 3.12 0.50"}, "host_atoms_displaced_over_1_Å_at_the_start": {"C": 2, "W": 1}, "rise_in_the_cell's_pressure_on_insertion_GPa": 2.92, "estimated_change_at_a_relaxed_volume_eV": {"solution_energy": -0.11, "barrier": -0.04}, "at_the_top": {"neighbours": {"C": {"count": 1, "shortest_Å": 2.25, "mean_Å": 2.25}, "W": {"count": 8, "shortest_Å": 2.57, "mean_Å": 2.73}}, "charge_e": -0.68, "volume_Å³": 16.2, "moment_μB": 0.0}, "moving_most_across_the_top": "C, 2.3 Å from the guest", "at_the_end": {"neighbours": {"C": {"count": 1, "shortest_Å": 2.21, "mean_Å": 2.21}, "W": {"count": 9, "shortest_Å": 2.58, "mean_Å": 2.8}}, "charge_e": -0.65, "volume_Å³": 16.6, "moment_μB": 0.0}, "jump_Å": 2.83, "neighbours_left_behind": 8, "other_atoms_that_moved_over_1_Å": ["C 2.3", "C 1.3"], "band": [[0.0, 0.0], [0.4, 1.04], [1.1, 1.94], [1.4, 2.25], [1.5, 2.57], [1.6, 2.65], [2.0, 2.81], [2.5, 3.16], [2.7, 2.97], [2.8, 2.38], [2.8, 1.98]], "other_bands'_tops_eV": ["3.26", "3.65 (unfinished)", "3.83 (unfinished)", "4.25 (unfinished)", "5.38 (unfinished)"], "moved_with_spin": false, "rise_in_the_cell's_pressure_from_start_to_top_GPa": 0.5}}, {"cell": 3, "solution_energy_eV": {"r²SCAN": 0.35, "PBEsol": 0.1, "RPBE": 0.33}, "barrier_eV": {"r²SCAN": 1.63, "PBEsol": 1.78, "RPBE": 1.55}, "top_over_the_element_eV": {"r²SCAN": 1.99, "PBEsol": 1.88, "RPBE": 1.87}, "end_over_start_eV": {"r²SCAN": 1.4, "PBEsol": 1.62, "RPBE": 1.34}, "log10_of_the_hop's_rate_per_s": {"100 °C": {"r²SCAN": -9.2, "PBEsol": -11.1, "RPBE": -8.0, "spread": 3.1}, "400 °C": {"r²SCAN": 0.9, "PBEsol": -0.2, "RPBE": 1.6, "spread": 1.8}}, "in_r²SCAN": {"start's_distance_from_the_void_Å": 0.1, "at_the_start": {"neighbours": {"C": {"count": 2, "shortest_Å": 2.1, "mean_Å": 2.11}, "W": {"count": 9, "shortest_Å": 2.58, "mean_Å": 2.84}}, "charge_e": -0.43, "volume_Å³": 14.8, "moment_μB": 0.0, "atoms_near": "C 1.25 0.81 1.48; C 0.84 0.44 -1.89; W -2.09 0.48 1.43; W 0.44 -1.68 -1.96; W 0.14 -1.09 2.38; W -1.34 0.88 -2.08; W 2.47 -0.86 0.79; C -1.69 2.22 0.36; W -1.53 -2.34 0.46; W 0.06 2.54 1.42; C -1.60 -2.20 -1.54; W 1.09 2.50 -1.73; W 2.93 0.06 -1.72; W 2.80 2.06 0.73"}, "host_atoms_displaced_over_1_Å_at_the_start": {}, "rise_in_the_cell's_pressure_on_insertion_GPa": 2.99, "estimated_change_at_a_relaxed_volume_eV": {"solution_energy": -0.12, "barrier": -0.12}, "at_the_top": {"neighbours": {"C": {"count": 1, "shortest_Å": 2.42, "mean_Å": 2.42}, "W": {"count": 8, "shortest_Å": 2.43, "mean_Å": 2.78}}, "charge_e": -0.51, "volume_Å³": 16.2, "moment_μB": 0.0, "atoms_near": "C 0.02 2.14 -1.12; W -1.21 0.58 -2.03; W 1.73 1.00 1.60; C 2.06 -1.19 1.06; W 0.22 -2.02 1.64; W -2.37 -0.63 1.32; W 1.51 -2.16 -0.99; C -2.73 -0.53 -0.77; W 2.15 1.71 -1.00; W -1.77 -2.40 -0.65; W -0.61 0.63 2.97; C 0.24 2.47 2.11; C 3.01 -0.26 -1.42"}, "moving_most_across_the_top": "the guest", "at_the_end": {"neighbours": {"C": {"count": 1, "shortest_Å": 2.51, "mean_Å": 2.51}, "W": {"count": 9, "shortest_Å": 2.45, "mean_Å": 2.83}}, "charge_e": -0.57, "volume_Å³": 16.3, "moment_μB": 0.0}, "jump_Å": 2.71, "neighbours_left_behind": 7, "other_atoms_that_moved_over_1_Å": ["W 1.3", "C 1.2", "W 1.2"], "band": [[0.0, 0.0], [0.1, 0.51], [0.2, 1.1], [0.4, 1.14], [1.9, 1.76], [2.5, 1.66], [2.7, 1.46]], "other_bands'_tops_eV": ["2.40", "2.65", "3.54 (unfinished)", "3.63 (unfinished)"], "moved_with_spin": false, "rise_in_the_cell's_pressure_from_start_to_top_GPa": 1.24}}, {"cell": 3, "took_the_site_of_a_host_atom": "W", "solution_energy_eV": {"r²SCAN": 0.95, "PBEsol": 0.84, "RPBE": 0.8}, "barrier_eV": {"r²SCAN": 2.38, "PBEsol": 2.34, "RPBE": 2.36}, "top_over_the_element_eV": {"r²SCAN": 3.33, "PBEsol": 3.19, "RPBE": 3.16}, "end_over_start_eV": {"r²SCAN": 1.94, "PBEsol": 1.89, "RPBE": 1.83}, "log10_of_the_hop's_rate_per_s": {"100 °C": {"r²SCAN": -19.3, "PBEsol": -18.7, "RPBE": -19.0, "spread": 0.6}, "400 °C": {"r²SCAN": -4.7, "PBEsol": -4.4, "RPBE": -4.5, "spread": 0.3}}, "in_r²SCAN": {"start's_distance_from_the_void_Å": 1.5, "at_the_start": {"neighbours": {"C": {"count": 2, "shortest_Å": 2.21, "mean_Å": 2.24}, "W": {"count": 8, "shortest_Å": 2.61, "mean_Å": 2.82}}, "charge_e": -0.41, "volume_Å³": 15.9, "moment_μB": 0.0}, "host_atoms_displaced_over_1_Å_at_the_start": {"C": 5, "W": 2}, "rise_in_the_cell's_pressure_on_insertion_GPa": 4.05, "estimated_change_at_a_relaxed_volume_eV": {"solution_energy": -0.23, "barrier": 0.01}, "at_the_top": {"neighbours": {"C": {"count": 1, "shortest_Å": 2.51, "mean_Å": 2.51}, "W": {"count": 8, "shortest_Å": 2.67, "mean_Å": 2.84}}, "charge_e": -0.6, "volume_Å³": 18.4, "moment_μB": 0.0}, "moving_most_across_the_top": "W, 2.8 Å from the guest", "at_the_end": {"neighbours": {"C": {"count": 2, "shortest_Å": 2.11, "mean_Å": 2.11}, "W": {"count": 9, "shortest_Å": 2.73, "mean_Å": 2.94}}, "charge_e": -0.26, "volume_Å³": 17.1, "moment_μB": 0.0}, "jump_Å": 2.32, "neighbours_left_behind": 6, "other_atoms_that_moved_over_1_Å": ["W 2.4", "C 1.2"], "band": [[0.0, 0.0], [0.0, 0.19], [0.1, 0.22], [0.6, 0.9], [0.9, 1.91], [1.1, 2.34], [1.4, 1.56], [1.1, 1.37], [0.7, 1.65], [1.1, 1.91], [2.3, 1.75]], "band's_warnings": ["neb_end_point"], "other_bands'_tops_eV": ["3.10", "3.90", "4.01 (unfinished)", "4.34 (unfinished)"], "moved_with_spin": false, "rise_in_the_cell's_pressure_from_start_to_top_GPa": -0.06}}], "run_times": ["a search for paths on the learned potential PET-MAD-S 1.6 (109 atoms): 5,960 s on 16 vCPUs (AMD EPYC).", "r²SCAN relaxations and elastic bands in our DFT code, for a guest in a void, 18 runs (109 atoms): 36 to 162 s each on one H100.", "searches for saddles and their ends with a learned potential, and not DFT, 8 runs (109 atoms): 22 to 140 s each on one shared H100.", "a search for paths on the learned potential PET-MAD-S 1.6, 4 runs (109 atoms): 1,578 to 2,283 s each on 4 vCPUs (AMD EPYC).", "searches for lower electronic states, and single points in r²SCAN, PBEsol and RPBE, in our DFT code, 7 runs (108 to 109 atoms): 33 to 92 s each on one H100.", "r²SCAN relaxation of an element's crystal in our DFT code (1 atoms): 9 s on 8 vCPUs (AMD EPYC).", "PBEsol relaxation of an element's crystal in our DFT code (1 atoms): 9 s on 8 vCPUs (AMD EPYC).", "RPBE relaxation of an element's crystal in our DFT code (1 atoms): 8 s on 8 vCPUs (AMD EPYC).", "searches for lower electronic states, and single points in r²SCAN, PBEsol and RPBE, in our DFT code, 3 runs (108 atoms): 27 to 38 s each on one H200."]}